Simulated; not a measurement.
{"series": "Ions by the loss of SiH3 from Co(SiH3)(CO)ₙ, in the gas", "what_changes": "the number of CO ligands, n", "about": "These values are gathered from the members' own records, and the series may have further members that aren't given here. A pair of members is compared in the methods that have both. The methods disagree on it if two put it in opposite orders, each by more than any stated margin, and it's otherwise too close to tell if one is within that margin. Signs are counted likewise. A percentage is null where the mean size is within the margin. Agreement between methods doesn't show that they're right.", "quantities": [{"quantity": "the threshold at 0 K of dissociative attachment, with the electron on what is lost, in eV", "methods_and_checks": ["A threshold is the least energy that an electron has to bring for the parts at rest, with no barrier or resonance calculated, and a negative one means that the step gives out energy. Single points in PySCF, in a triple-zeta basis with diffuse functions (quadruple zeta for CCSD(T)), on ωB97X-D3(BJ) structures, with a shared spin–orbit shift and, unless the value is vertical, zero-point energy. A member may never have been made. Each ion has the lowest form that any start reached. Other isomers weren't searched for, and may lie lower. Thresholds of attachment aren't checked against measurements."], "members": [{"member": "e⁻ + Co(SiH3) → Co + SiH3⁻", "ωB97M-V": 1.23, "PBE0-D3(BJ)": 1.08, "r²SCAN-D4": 1.13, "B2GP-PLYP-D3(BJ)": 1.26, "CCSD(T)": 1.2}, {"member": "e⁻ + Co(SiH3)(CO) → Co(CO) + SiH3⁻", "note": "In ωB97M-V, Co(CO) is a mixture of spins (⟨S²⟩ is 0.99, against 0.75 for a pure doublet), and no energy is corrected for that.", "ωB97M-V": 1.36, "PBE0-D3(BJ)": 1.42, "r²SCAN-D4": 1.26, "B2GP-PLYP-D3(BJ)": 1.67, "CCSD(T)": 1.28}, {"member": "e⁻ + Co(SiH3)(CO)2 → Co(CO)2 + SiH3⁻", "note": "The methods disagree on the spin of Co(SiH3)(CO)2: the singlet is lower in r²SCAN-D4 and B2GP-PLYP-D3(BJ), by up to 0.77 eV. The relaxed Co(SiH3)(CO)2 is taken as the triplet in every method. The double hybrid lies 0.75 eV outside the other functionals' range for this value. Either side may be wrong, as where one determinant describes a species badly. Its own record has more doubts.", "ωB97M-V": 0.54, "PBE0-D3(BJ)": 0.61, "r²SCAN-D4": 0.52, "B2GP-PLYP-D3(BJ)": -0.22, "CCSD(T)": 0.33}, {"member": "e⁻ + Co(SiH3)(CO)3 → Co(CO)3 + SiH3⁻", "note": "Co(SiH3)(CO)3 has 1 further Co–H contact at a bonding distance (1.79 Å). ωB97M-V is 0.78 eV from CCSD(T) for this value, so the main value is unsure. CCSD(T) is unsure, since its triples move it by 0.74 eV for this value. Its own record has more doubts.", "ωB97M-V": 0.54, "PBE0-D3(BJ)": 0.64, "r²SCAN-D4": 1.04, "B2GP-PLYP-D3(BJ)": 2.89, "CCSD(T)": 1.32}, {"member": "e⁻ + Co(SiH3)(CO)4 → Co(CO)4 + SiH3⁻", "note": "The double hybrid lies 1.96 eV outside the other functionals' range for this value. Either side may be wrong, as where one determinant describes a species badly. In the reference determinant of B2GP-PLYP-D3(BJ), Co(CO)4 is a mixture of spins (⟨S²⟩ is 1.35, against 0.75 for a pure doublet), which makes B2GP-PLYP-D3(BJ) less sure.", "ωB97M-V": 0.86, "PBE0-D3(BJ)": 0.98, "r²SCAN-D4": 1.23, "B2GP-PLYP-D3(BJ)": 3.18}], "agreement": {"margin": 0.05, "all methods": {"on_each_member's_sign": {"agree": 4, "disagree": 1}, "on_each_pair's_order": {"agree": 5, "disagree": 4, "too_close_to_tell": 1}}, "PBE0-D3(BJ) against ωB97M-V": {"on_each_member's_sign": {"agree": 5, "disagree": 0}, "on_each_pair's_order": {"agree": 9, "disagree": 0, "too_close_to_tell": 1}, "mean_difference": 0.04, "mean_absolute_difference_as_percent_of_the_mean_size": 11.0, "mean_absolute_difference_in_changes_between_members_as_percent_of_their_mean_size": 24.9}, "r²SCAN-D4 against ωB97M-V": {"on_each_member's_sign": {"agree": 5, "disagree": 0}, "on_each_pair's_order": {"agree": 7, "disagree": 1, "too_close_to_tell": 2}, "mean_difference": 0.13, "mean_absolute_difference_as_percent_of_the_mean_size": 24.1, "mean_absolute_difference_in_changes_between_members_as_percent_of_their_mean_size": 71.7}, "B2GP-PLYP-D3(BJ) against ωB97M-V": {"on_each_member's_sign": {"agree": 4, "disagree": 1}, "on_each_pair's_order": {"agree": 5, "disagree": 4, "too_close_to_tell": 1}, "mean_difference": 0.85, "mean_absolute_difference_as_percent_of_the_mean_size": 127.4, "mean_absolute_difference_in_changes_between_members_as_percent_of_their_mean_size": 365.2}, "CCSD(T) against ωB97M-V": {"on_each_member's_sign": {"agree": 4, "disagree": 0}, "on_each_pair's_order": {"agree": 3, "disagree": 1, "too_close_to_tell": 2}, "mean_difference": 0.115, "mean_absolute_difference_as_percent_of_the_mean_size": 30.0, "mean_absolute_difference_in_changes_between_members_as_percent_of_their_mean_size": 95.9}}}, {"quantity": "the threshold at 0 K of dissociative ionisation, in eV", "methods_and_checks": ["A threshold is the least energy that an electron has to bring for the parts at rest, with no barrier or resonance calculated, and a negative one means that the step gives out energy. Single points in PySCF, in a triple-zeta basis with diffuse functions (quadruple zeta for CCSD(T)), on ωB97X-D3(BJ) structures, with a shared spin–orbit shift and, unless the value is vertical, zero-point energy. A member may never have been made. Each ion has the lowest form that any start reached. Other isomers weren't searched for, and may lie lower. The check that follows covers only the members that are marked as within it. On 16 measured thresholds of dissociative ionisation (of halomethanes, three hydrides and three carbonyls), ωB97M-V is off by a mean of 0.25 eV (2.1%), which passes the limit of 3% that was set beforehand, as do its trends."], "members": [{"member": "e⁻ + Co(SiH3) → Co⁺ + SiH3 + 2 e⁻", "ωB97M-V": 9.92, "PBE0-D3(BJ)": 10.01, "r²SCAN-D4": 10.38, "B2GP-PLYP-D3(BJ)": 9.92, "CCSD(T)": 9.97}, {"member": "e⁻ + Co(SiH3)(CO) → Co(CO)⁺ + SiH3 + 2 e⁻", "ωB97M-V": 9.42, "PBE0-D3(BJ)": 9.53, "r²SCAN-D4": 9.8, "B2GP-PLYP-D3(BJ)": 9.56, "CCSD(T)": 9.6}, {"member": "e⁻ + Co(SiH3)(CO)2 → Co(CO)2⁺ + SiH3 + 2 e⁻", "note": "The methods disagree on the spin of Co(SiH3)(CO)2: the singlet is lower in r²SCAN-D4 and B2GP-PLYP-D3(BJ), by up to 0.77 eV. The relaxed Co(SiH3)(CO)2 is taken as the triplet in every method.", "ωB97M-V": 8.64, "PBE0-D3(BJ)": 8.78, "r²SCAN-D4": 9.13, "B2GP-PLYP-D3(BJ)": 8.77, "CCSD(T)": 8.85}, {"member": "e⁻ + Co(SiH3)(CO)3 → Co(CO)3⁺ + SiH3 + 2 e⁻", "note": "Co(SiH3)(CO)3 has 1 further Co–H contact at a bonding distance (1.79 Å). ωB97M-V is 1.15 eV from CCSD(T) for this value, so the main value is unsure. CCSD(T) is unsure, since its triples move it by 1.56 eV for this value. Its own record has more doubts.", "ωB97M-V": 8.85, "PBE0-D3(BJ)": 9.17, "r²SCAN-D4": 10.12, "B2GP-PLYP-D3(BJ)": 11.13, "CCSD(T)": 10.0}, {"member": "e⁻ + Co(SiH3)(CO)4 → Co(CO)4⁺ + SiH3 + 2 e⁻", "note": "The methods disagree on the spin of Co(CO)4⁺: the singlet is lower in B2GP-PLYP-D3(BJ), by up to 0.09 eV. The relaxed Co(CO)4⁺ is taken as the triplet in every method. ωB97M-V lies 0.39 eV outside the other functionals' range for this value, so the main value is unsure. In smaller compounds of transition metals where it did so, CCSD(T) usually lay towards the others. Its own record has more doubts.", "ωB97M-V": 9.32, "PBE0-D3(BJ)": 9.71, "r²SCAN-D4": 10.6, "B2GP-PLYP-D3(BJ)": 12.05}], "agreement": {"margin": 0.05, "all methods": {"on_each_member's_sign": {"agree": 5, "disagree": 0}, "on_each_pair's_order": {"agree": 6, "disagree": 4}}, "PBE0-D3(BJ) against ωB97M-V": {"on_each_member's_sign": {"agree": 5, "disagree": 0}, "on_each_pair's_order": {"agree": 9, "disagree": 1}, "mean_difference": 0.21, "mean_absolute_difference_as_percent_of_the_mean_size": 2.3, "mean_absolute_difference_in_changes_between_members_as_percent_of_their_mean_size": 25.9}, "r²SCAN-D4 against ωB97M-V": {"on_each_member's_sign": {"agree": 5, "disagree": 0}, "on_each_pair's_order": {"agree": 7, "disagree": 3}, "mean_difference": 0.776, "mean_absolute_difference_as_percent_of_the_mean_size": 8.4, "mean_absolute_difference_in_changes_between_members_as_percent_of_their_mean_size": 83.4}, "B2GP-PLYP-D3(BJ) against ωB97M-V": {"on_each_member's_sign": {"agree": 5, "disagree": 0}, "on_each_pair's_order": {"agree": 6, "disagree": 4}, "mean_difference": 1.06, "mean_absolute_difference_as_percent_of_the_mean_size": 11.4, "mean_absolute_difference_in_changes_between_members_as_percent_of_their_mean_size": 243.1}, "CCSD(T) against ωB97M-V": {"on_each_member's_sign": {"agree": 4, "disagree": 0}, "on_each_pair's_order": {"agree": 4, "disagree": 1, "too_close_to_tell": 1}, "mean_difference": 0.397, "mean_absolute_difference_as_percent_of_the_mean_size": 4.3, "mean_absolute_difference_in_changes_between_members_as_percent_of_their_mean_size": 75.5}}}, {"quantity": "the threshold at 0 K of dissociative attachment, with the electron on what remains, in eV", "methods_and_checks": ["A threshold is the least energy that an electron has to bring for the parts at rest, with no barrier or resonance calculated, and a negative one means that the step gives out energy. Single points in PySCF, in a triple-zeta basis with diffuse functions (quadruple zeta for CCSD(T)), on ωB97X-D3(BJ) structures, with a shared spin–orbit shift and, unless the value is vertical, zero-point energy. A member may never have been made. Each ion has the lowest form that any start reached. Other isomers weren't searched for, and may lie lower. Thresholds of attachment aren't checked against measurements."], "members": [{"member": "e⁻ + Co(SiH3) → Co⁻ + SiH3", "ωB97M-V": 1.67, "PBE0-D3(BJ)": 1.52, "r²SCAN-D4": 1.5, "B2GP-PLYP-D3(BJ)": 1.64, "CCSD(T)": 1.51}, {"member": "e⁻ + Co(SiH3)(CO) → Co(CO)⁻ + SiH3", "note": "ωB97M-V is 0.49 eV from CCSD(T) for this value, so the main value is unsure. In ωB97M-V, Co(CO)⁻ is a mixture of spins (⟨S²⟩ is 2.25, against 2.00 for a pure triplet), and no energy is corrected for that.", "ωB97M-V": 2.19, "PBE0-D3(BJ)": 1.93, "r²SCAN-D4": 1.53, "B2GP-PLYP-D3(BJ)": 2.1, "CCSD(T)": 1.7}, {"member": "e⁻ + Co(SiH3)(CO)2 → Co(CO)2⁻ + SiH3", "note": "The methods disagree on the spin of Co(SiH3)(CO)2: the singlet is lower in r²SCAN-D4 and B2GP-PLYP-D3(BJ), by up to 0.77 eV. The relaxed Co(SiH3)(CO)2 is taken as the triplet in every method. The methods disagree on the spin of Co(CO)2⁻: the triplet is lower in B2GP-PLYP-D3(BJ), by up to 0.11 eV. The relaxed Co(CO)2⁻ is taken as the singlet in every method. Its own record has more doubts.", "ωB97M-V": 1.29, "PBE0-D3(BJ)": 1.04, "r²SCAN-D4": 0.76, "B2GP-PLYP-D3(BJ)": 1.48, "CCSD(T)": 1.08}, {"member": "e⁻ + Co(SiH3)(CO)3 → Co(CO)3⁻ + SiH3", "note": "Co(SiH3)(CO)3 has 1 further Co–H contact at a bonding distance (1.79 Å). The double hybrid lies 1.04 eV outside the other functionals' range for this value. Either side may be wrong, as where one determinant describes a species badly.", "ωB97M-V": 0.71, "PBE0-D3(BJ)": 0.43, "r²SCAN-D4": 0.2, "B2GP-PLYP-D3(BJ)": -0.84, "CCSD(T)": 0.48}, {"member": "e⁻ + Co(SiH3)(CO)4 → Co(CO)4⁻ + SiH3", "note": "The double hybrid lies 1.35 eV outside the other functionals' range for this value. Either side may be wrong, as where one determinant describes a species badly.", "ωB97M-V": 0.03, "PBE0-D3(BJ)": -0.24, "r²SCAN-D4": -0.55, "B2GP-PLYP-D3(BJ)": -1.9}], "agreement": {"margin": 0.05, "all methods": {"on_each_member's_sign": {"agree": 3, "disagree": 1, "too_close_to_tell": 1}, "on_each_pair's_order": {"agree": 9, "disagree": 0, "too_close_to_tell": 1}}, "PBE0-D3(BJ) against ωB97M-V": {"on_each_member's_sign": {"agree": 4, "disagree": 0, "too_close_to_tell": 1}, "on_each_pair's_order": {"agree": 10, "disagree": 0}, "mean_difference": -0.242, "mean_absolute_difference_as_percent_of_the_mean_size": 20.5, "mean_absolute_difference_in_changes_between_members_as_percent_of_their_mean_size": 5.3}, "r²SCAN-D4 against ωB97M-V": {"on_each_member's_sign": {"agree": 4, "disagree": 0, "too_close_to_tell": 1}, "on_each_pair's_order": {"agree": 9, "disagree": 0, "too_close_to_tell": 1}, "mean_difference": -0.49, "mean_absolute_difference_as_percent_of_the_mean_size": 41.6, "mean_absolute_difference_in_changes_between_members_as_percent_of_their_mean_size": 19.9}, "B2GP-PLYP-D3(BJ) against ωB97M-V": {"on_each_member's_sign": {"agree": 3, "disagree": 1, "too_close_to_tell": 1}, "on_each_pair's_order": {"agree": 10, "disagree": 0}, "mean_difference": -0.682, "mean_absolute_difference_as_percent_of_the_mean_size": 64.3, "mean_absolute_difference_in_changes_between_members_as_percent_of_their_mean_size": 109.1}, "CCSD(T) against ωB97M-V": {"on_each_member's_sign": {"agree": 4, "disagree": 0}, "on_each_pair's_order": {"agree": 6, "disagree": 0}, "mean_difference": -0.272, "mean_absolute_difference_as_percent_of_the_mean_size": 18.6, "mean_absolute_difference_in_changes_between_members_as_percent_of_their_mean_size": 21.0}}}]}